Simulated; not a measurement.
{"formula": "RbKSnS3", "space_group": "P-1", "property": "Mössbauer parameters", "of": {"nucleus": "119Sn"}, "method": {"name": "r²SCAN+rVV10", "program": "dft", "known_error": "In our tests its isomer shifts missed 27 measured ones by 0.12 mm/s on average, and its splittings were typically a quarter off, and too large for tin(II)."}, "notes": ["The parameters are for atoms at rest. Velocities are for the γ ray of 23.87 keV. The splitting has the sign of eQVzz, for the excited level's tabulated quadrupole moment Q of −132 mb (Stone, IAEA, INDC(NDS)-0833, 2021).", "The isomer shift is against CaSnO₃ or SnO₂, from the density at the nucleus by a straight line that is fitted to the measured shifts of 27 sites. How well it ranks similar crystals hasn't been tested.", "Spin–orbit coupling is left out, which can move the gradients at and beside Sn. In our tests it moved some heavy elements' by next to nothing, and Bi's in Bi₂Se₃ by over half.", "Where the asymmetry is near 1, the signs and Vzz's axis say little.", "The remaining notes are on the crystal's structure and ground state.", "The gap in r²SCAN+rVV10 is typically 20 to 30% too narrow, by our tests."], "values": {"sites": {"Sn": {"isomer_shift_mm_per_s": 1.29, "quadrupole_splitting_mm_per_s": 1.34, "Vzz_1e21_V_per_m2": 14.0, "asymmetry": 1.0}}}, "structure": {"cell": {"a": 6.809, "b": 7.551, "c": 8.278, "alpha": 75.75, "beta": 72.46, "gamma": 66.35}, "sites": [["Rb", "2i", 0.1491, 0.4615, 0.1909], ["K", "2i", 0.416, 0.7942, 0.3706], ["Sn", "2i", 0.1452, 0.9335, 0.8041], ["S", "2i", 0.1375, 0.175, 0.5645], ["S", "2i", 0.2297, 0.0404, 0.0286], ["S", "2i", 0.3449, 0.6056, 0.7701]], "relaxed_in": "r²SCAN+rVV10", "starting_structure": "a calculated one from the Open Quantum Materials Database"}, "ground_state": {"method": "r²SCAN+rVV10", "program": "dft", "energy_above_hull_meV_per_atom": 0, "magnetic_order": "none"}, "notes_on_the_results": {"notes": ["At Sn the asymmetry is so near 1 that the quadrupole splitting and Vzz have no sign.", "By Löwdin's projections, Sn's valence shell holds 1.15 s and 2.04 p electrons, of which the p orbital along the axis of Vzz holds 0.71 electrons, and the two across it 0.66 each on average. These counts move charge from anions to cations, so they compare only between sites with like neighbours, and to about 0.03 electron. In our tests an imbalance of under 0.2 electron followed the gradient poorly. In a few test crystals an s electron was worth about +3.6 mm/s of shift, and a p electron −0.4."]}, "run_times": {"this_property": ["r²SCAN+rVV10 single point with electric field gradients (12 atoms, 120 k-points): 7 s on 16 vCPUs (AMD EPYC).", "r²SCAN+rVV10 single point (12 atoms, 120 k-points): 10 s on 16 vCPUs (AMD EPYC).", "Together these used 4.5 vCPU-minutes."]}}